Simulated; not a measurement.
{"formula": "K3AgCu2Br8", "space_group": "P-3m1", "property": "magnetocrystalline anisotropy and orbital moments", "method": {"name": "r²SCAN with spin–orbit coupling, by second variation with a local stand-in for r²SCAN's exchange–correlation kernel in the spins' response", "program": "dft", "known_error": "On 20 ferromagnetic metals in our tests, given their measured structures and orders, it had the measured easy direction for 15 and the anisotropy constant within a factor of two for 10, but another order can reverse its sign."}, "notes": ["These values belong to the calculated collinear order, which may well not be the real one, and another order would have others.", "The finest k-mesh has 800 points, with 227 empty bands and a smearing of 0.1 eV.", "An element's sites are numbered as they come in the structure.", "The remaining notes are on the crystal's structure and ground state.", "r²SCAN+U+rVV10 can choose the wrong magnetic order, or give one to a crystal that really has none."], "caution": "The crystal's structure or ground state is in some doubt; see the notes after the results.", "structure": {"cell": {"a": 7.244, "c": 9.288}, "sites": [["K", "1a", 0, 0, 0], ["K", "2d", "1/3", "2/3", 0.3943], ["Ag", "1b", 0, 0, 0.5], ["Cu", "2d", "1/3", "2/3", 0.8141], ["Br", "2d", "1/3", "2/3", 0.0598], ["Br", "6i", 0.1668, 0.8332, 0.6814]], "relaxed_in": "r²SCAN+U+rVV10 (U = 3 eV on Cu)", "starting_structure": "a calculated one from the Alexandria database"}, "values": {"anisotropy_constant_MJ_per_m3": null}, "ground_state": {"method": "r²SCAN+U+rVV10", "program": "dft", "energy_above_hull_meV_per_atom": 67, "magnetic_order": "antiferromagnetic", "kind_of_order_is_decided_in_this_method": false}, "notes_on_the_results": {"notes": ["None of the figures below is given as a value, since it is an oxide or a halide that comes out as a metal, which is often false and then spoils the anisotropy.", "Spin–orbit coupling is added to the collinear state by second variation. In r²SCAN the spin moments within atomic spheres are Cu ±0.29, Br1 ±0.03, Br2 ±0.05 μB. This calculation leaves out the U, so its moments and gap differ from the ground state's.", "The easy axis comes out as c. Spins at right angles to it, along a, cost 0.258 meV per magnetic atom more, so K = 0.196 MJ/m³, to within about 0.157 from the k-points and their smearing.", "Orbital moments within atomic spheres, in second variation, with the spins along c and then along a, and positive where parallel to the atom's spin: Cu 0.032 and 0.016; Br1 0.014 and 0.003; Br2 0.008 and 0.003 μB.", "In the calculated order, spins are opposed in all of the Cu–Cu pairs at 5.42 Å and in all at 7.18 Å. The real crystal's pattern can be another.", "The remaining notes are on the crystal's structure and ground state.", "The magnetic order is undecided, since the lowest states are too close to rank with confidence.", "The ground state's Fermi level lies about 0.2 eV below a gap of about 3.0 eV, with 2 holes between them for every 14 atoms.", "The crystal comes out as a metal with its U, which suits insulators: a U favours moments, and an order of charges or orbitals that would open a gap can be missed."]}, "run_times": {"this_property": ["r²SCAN single point with force-theorem magnetic anisotropy, 2 runs (14 atoms, 100 k-points, spin-polarised): 3.0 min and 13 min (800-point k-mesh for the non-self-consistent bands) on 16 vCPUs (Intel Xeon).", "pymatgen, Ewald sums of magnetic dipoles: 1 s on 4 vCPUs (AMD EPYC).", "Together these used 4.4 vCPU-hours."]}}